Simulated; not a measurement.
{"property": "migration barrier of a dopant or an impurity", "host": "NiSi", "host_structure": "orthorhombic", "guest": "Au", "defect": "Au on a site of Ni, paired with a vacancy of Ni", "definition": "The highest point of the lowest path that was found on which the guest can travel without end in at least one direction, counted from the defect's lowest form (a form is a relaxed local minimum). As for diffusion in equilibrium, the path needn't pass through that form, though a guest that starts there has to get out of it first. Only paths on which the vacancy stays within 4.3 Å of the guest's site count, so the path has any way that the vacancy needs round the guest as well as their exchange. At most one host atom may be on a site of another element, and it has to stay near the guest. It leaves out the energy to form the vacancy.", "method": "Plane-wave PAW DFT in our DFT code, on the host's r²SCAN lattice, with the supercell fixed and all atoms free. Forms were relaxed from many starts and joined by climbing-image elastic bands, in r²SCAN at 420 eV, in 96 sites with 2×2×2 k-points. In all it took 32 relaxations and 52 bands in r²SCAN. r²SCAN's barrier is from single points on the deciding structures, at 520 eV with 4×4×4 k-points. It has no spin polarisation. There is no zero-point, thermal, spin–orbit or added dispersion term.", "known_errors": "r²SCAN missed 10 measured activation energies of solutes in Cu and Al by 0.23 eV on average (at worst 0.56 too low). No other host was checked. The search can miss a lower form or path. A second one, with other random starts and twice the effort, moved 3 of 97 barriers by over 0.1 eV. VASP, on the same structures, came within 0.02 eV of 18 r²SCAN barriers of closed-shell defects in hosts with a gap, on average, and 0.11 at worst.", "migration_barrier_eV": {"r2SCAN": 2.58}, "r2SCAN_barrier_is_for_travel": "along [0 1 0]", "highest_hop_in_which_the_guest_moves": {"top_over_the_lowest_form_eV": {"r2SCAN": 1.59}, "top_over_its_own_lower_end_in_r2SCAN_as_relaxed_eV": 1.46}, "directions": {"about": "These are r²SCAN's as relaxed, and those by extent count from form A. Directions and planes are in the conventional cell, and stand for their equivalents, which together may span more dimensions than one path does. All but the lowest had a lighter search, and so are upper bounds.", "r2SCAN_barriers_by_extent_of_travel_eV": {"along [0 1 0]": 2.55, "in all three dimensions": 2.59}}, "path": {"about": "Structures and energies here are r²SCAN's as relaxed, before the final single points, and energies count from form A. A letter stands for all of a form's copies by symmetry, and a hop may be taken either way. Up to five of the lowest forms are listed, with those on the path. Other atoms than those named may lie well off their sites.", "forms": {"A": {"r2SCAN_energy_eV": 0.0, "is": "Au on a site of Ni, with a site of Ni empty 2.6 Å from its own. Nearest to the guest are 6 Si at 2.39 to 2.56 Å and 3 Ni at 2.71 to 2.74 Å."}, "B": {"r2SCAN_energy_eV": 0.04, "is": "Au on a site of Ni, with a site of Ni empty 4.2 Å from its own. Nearest to the guest are 6 Si at 2.42 to 2.57 Å and 4 Ni at 2.63 to 2.80 Å."}, "C": {"r2SCAN_energy_eV": 0.09, "is": "Au on a site of Ni, with a site of Ni empty 4.2 Å from its own. Nearest to the guest are 6 Si at 2.44 to 2.60 Å and 4 Ni at 2.65 to 2.72 Å."}, "D": {"r2SCAN_energy_eV": 0.11, "is": "Au on a site of Ni, with a site of Ni empty 2.7 Å from its own. Nearest to the guest are 6 Si at 2.42 to 2.58 Å and 3 Ni at 2.64 to 2.70 Å."}, "E": {"r2SCAN_energy_eV": 0.12, "is": "Au on a site of Ni, with a site of Ni empty 4.1 Å from its own. Nearest to the guest are 6 Si at 2.42 to 2.67 Å and 4 Ni at 2.65 to 2.75 Å."}, "F": {"r2SCAN_energy_eV": 0.14, "is": "Au on a site of Ni, with a site of Ni empty 4.3 Å from its own. Nearest to the guest are 6 Si at 2.43 to 2.55 Å and 4 Ni at 2.65 to 2.74 Å."}, "G": {"r2SCAN_energy_eV": 0.14, "is": "Au on a site of Ni, with a site of Ni empty 3.4 Å from its own. Nearest to the guest are 6 Si at 2.42 to 2.58 Å and 4 Ni at 2.65 to 2.79 Å."}}, "hops": [{"hop": 1, "between": ["A", "B"], "largest_moves": "Ni by 2.8 Å", "r2SCAN_energies_along_it_eV": [0.0, 0.4, 1.52, 2.11, 1.95, 1.64, 0.89, 0.2, 0.05]}, {"hop": 2, "between": ["B", "F"], "largest_moves": "Ni by 2.8 Å", "r2SCAN_energies_along_it_eV": [0.04, 0.4, 1.46, 2.27, 2.11, 2.1, 1.77, 0.55, 0.14]}, {"hop": 3, "between": ["G", "F"], "largest_moves": "Ni by 2.7 Å", "r2SCAN_energies_along_it_eV": [0.14, 0.49, 1.18, 2.16, 2.46, 2.55, 2.44, 1.95, 1.01, 0.42, 0.14], "is_the_highest": true}, {"hop": 4, "between": ["D", "G"], "largest_moves": "Ni by 2.8 Å", "r2SCAN_energies_along_it_eV": [0.11, 0.37, 1.29, 1.84, 2.0, 1.68, 0.86, 0.36, 0.15]}, {"hop": 5, "between": ["D", "D"], "largest_moves": "Au by 2.6 Å", "r2SCAN_energies_along_it_eV": [0.11, 0.38, 1.19, 1.57, 1.3, 0.76, 0.28, 0.11]}], "a_sequence_of_hops_that_repeats": [1, 2, 3, 4, 5, 4, 3, 2, 1], "at_the_highest_saddle": "Nearest to the guest are 6 Si at 2.43 to 2.62 Å and 4 Ni at 2.64 to 2.84 Å."}, "r2SCAN_as_relaxed_by_sites_in_the_supercell_eV": {"96": 2.55}, "structures": {"about": "The cells are the host's r²SCAN ones. The atoms are those within 4.5 Å of the guest, in Å from it, as r²SCAN relaxed them. The saddle needn't lie beside the lowest form.", "space_group": "Pnma (62)", "conventional_cell_ang": [[5.101, 0.0, 0.0], [0.0, 3.352, 0.0], [0.0, 0.0, 5.566]], "supercell_ang": [[0.0, 0.0, -11.131], [0.0, -10.057, -5.566], [-10.202, 0.0, -5.566]], "lowest_form": ["Au 0.00 0.00 0.00", "Si -1.72 0.00 -1.65", "Si -0.93 -1.80 1.33", "Si -0.93 1.80 1.33", "Si 1.02 0.00 2.34", "Si 1.75 1.75 -0.66", "Si 1.75 -1.75 -0.66", "Ni 2.63 0.00 0.66", "Ni 0.00 -1.70 -2.15", "Ni 0.00 1.70 -2.15", "Ni 0.08 3.37 -0.04", "Ni 0.09 -3.38 -0.04", "Si 0.95 0.00 -3.41", "Si -3.42 -1.58 -0.59", "Si -3.42 1.58 -0.59", "Si 3.50 0.00 -1.55", "Ni -0.02 -1.70 3.47", "Ni -0.02 1.70 3.47", "Si -1.60 -3.36 -1.55", "Si -1.61 3.37 -1.55", "Si 0.96 3.36 2.17", "Si 0.96 -3.36 2.17", "Ni 2.55 -1.70 2.76", "Ni 2.56 1.70 2.76", "Ni 2.56 1.68 -2.83", "Ni 2.56 -1.68 -2.83", "Ni -2.51 -3.29 0.64", "Ni -2.51 3.29 0.64", "Ni -2.56 -1.72 -2.83", "Ni -2.58 1.73 2.82", "Ni -2.57 1.72 -2.84", "Ni -2.58 -1.74 2.82", "Si -1.62 0.00 3.99", "Ni 2.64 -3.37 0.66", "Ni 2.64 3.37 0.66", "Si -3.99 0.00 2.08"], "highest_saddle": ["Au 0.00 0.00 0.00", "Si -1.76 0.19 -1.65", "Si 1.73 -1.60 -0.68", "Si -0.96 1.86 1.28", "Si 0.99 0.15 2.33", "Si -1.24 -1.92 1.14", "Si 1.71 1.87 -0.68", "Ni -2.57 0.02 0.61", "Ni -0.01 -1.43 -2.26", "Ni 2.60 0.16 0.65", "Ni -0.03 1.82 -2.17", "Ni 0.07 3.46 -0.07", "Si 0.93 0.20 -3.49", "Ni -0.08 -1.57 3.37", "Si -3.23 -1.84 -0.67", "Si 3.46 0.13 -1.56", "Ni -0.03 1.87 3.43", "Si 0.89 -3.20 2.08", "Ni -1.50 -3.61 -0.37", "Si -3.48 1.78 -0.61", "Ni 2.51 -1.56 2.71", "Ni 2.51 -1.54 -2.85", "Si -1.64 3.45 -1.51", "Ni -2.63 -1.51 2.83", "Ni 2.54 1.85 2.74", "Si 0.93 3.48 2.12", "Ni 2.59 -3.22 0.63", "Ni -2.64 -1.38 -2.96", "Ni -2.64 1.82 2.74", "Ni 2.53 1.82 -2.85", "Si -1.47 -3.16 -2.48", "Ni -2.62 1.90 -2.85", "Si -1.65 0.18 3.99", "Ni -2.54 3.45 0.64", "Ni 2.61 3.53 0.62"]}, "warnings_in_any_run_including_those_set_aside": {"cutoff_below_recommended": "The cutoff of 420 eV is below the recommended 500 eV.", "neb_end_point": "The last end point has a residual force of 0.0605 eV/Å, so the barrier from this end point is underestimated."}, "run_times": ["a stretch of the search, which is many r²SCAN relaxations and elastic bands, in our DFT code, 5 runs (95 atoms): 841 to 6,348 s each on 16 vCPUs (AMD EPYC).", "r²SCAN single point, at the higher cutoff and on the finer mesh, in our DFT code, 7 runs (95 atoms): 175 to 227 s each on 16 vCPUs (AMD EPYC)."]}